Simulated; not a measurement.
{"conductor": "PtAl (B20)", "space_group": "P2_13 (198)", "shape": "a free-standing wire along [100]", "atoms_in_the_bare_cut's_repeat": "Al4Pt4", "nominal_diameter_nm_at_r²SCAN's_lattice": 0.55, "series": ["The wires of PtAl (B20) along [100]"], "about": "The ballistic conductance counts the channels that are open along the current, with the atoms at rest. It's the most that this perfect periodic structure could pass, with ideal contacts, and isn't a resistivity: a real line conducts far less once it's longer than a mean free path, and roughness can scatter its surface's states most.", "method": "Plane-wave PAW DFT in VASP, in r²SCAN, PBEsol, RPBE and PBEsol+SOC, at 450 eV, with the datasets Al and Pt, about 11 Å of vacuum and no dipole correction. The structure is r²SCAN's, and in PBEsol and RPBE it's scaled evenly to that method's own bulk volume, without being relaxed again. PBEsol+SOC adds spin–orbit coupling to PBEsol's converged potential, without further self-consistency. The self-consistent run, which gives the work function, has a Gaussian smearing of 0.06 eV, and k-points that span 60 Å or more. In its fixed potential we took the bands and their slopes at 73 k-points in r²SCAN, on a mesh that is 5 times as fine near the Fermi level. Our own script then continued each level linearly across its cell of that mesh, found the chemical potential at 300 K, and averaged the number of open channels over the electrons' energies. The bulk's values are calculated likewise, along the same direction. The nominal diameter and cross-section are those of a cylinder that holds the conductor's atoms at the bulk's mean volume for an atom. The excess energy is at 0 K, over as much of the bulk crystal as its atoms make. 1 fΩ m² is 10⁻¹⁵ Ω m², and one quantum is 77.5 µS.", "structure_found_by": "Of the round cuts of about this diameter through the crystal, we took the one that breaks the fewest bonds for its girth and keeps near the formula, by a count of bonds and not by DFT. It keeps r²SCAN's bulk lattice along its axis, in the shortest repeat. PBEsol relaxed all its atoms, both as cut and from a shaken start with no symmetry. The shaken one ended no lower, to within 5 meV, so r²SCAN then relaxed the other. Longer repeats and other packings weren't searched, so it needn't be the lowest form, and a real wire might reconstruct or break up. r²SCAN's relaxation has 0.1 eV of smearing, and k-points that span 40 Å or more. With those it also tried a start with parallel moments and one with mixed signs. No moment of 0.1 μB stayed that lowers the cell by 3 meV, so the final runs start with no spin. r²SCAN was also searched again with its final run's settings, from parallel and mixed moments, and the lowest settled state is taken if it's over 3 meV lower, in that method alone and with no further relaxation.", "tests": "Our sums gave free electrons' exact conductance within 1% in one, two and three dimensions, but they can miscount at a node or a small gap, usually upwards, unless the mesh there is very fine. Several metals' bulk conductances are within about 1% of those that a second code, our DFT code, gave by another method, and CoSi's and CuAl2's within 3%. A finer mesh moved most tested bulks' by at most about 1%. In six wires, of Cu, Ru, Mo, NiAl, CoSi and NbAs, a cutoff of 600 eV, 5 Å more vacuum or denser k-points in the self-consistent run moved r²SCAN's conductance by at most 1.3%, its excess energy by 0.2% and its work function by 0.09 eV (2%). Two other settings matter more. ", "lab_check": "The conductance hasn't been checked against measurements. The work functions missed our check, on 24 clean faces of ten elements, in films of 1.5 nm or more, against Derry, Kern and Worth's recommended values (as arXiv:1902.07811 quotes them). On average r²SCAN's were 0.28 eV (5.9%) off, PBEsol's 0.20 eV (4.2%) and RPBE's 0.41 eV (8.7%), mostly too low, where our mark was 5%. Their changes between faces were 38 to 43% off, against a mark of 35%, though about 89% had the right sign.", "doubts": ["Some of these results are doubtful; see the notes after them."], "results": {"r²SCAN": {"ballistic_conductance_along": {"[100]": {"in_quanta_of_2e2_over_h": 4.97, "per_area_of_the_cross_section_per_fOhm_m2": 1.62, "the_bulk's_per_fOhm_m2": 0.202, "over_the_bulk's": 8.01, "quanta_with_the_chemical_potential_shifted_by_eV": {"-0.2": 4.74, "-0.1": 4.99, "+0.1": 4.81, "+0.2": 4.23}, "conductivity_over_the_bulk's_if_all_states_had_one_lifetime": 14.2}}, "density_of_states_at_the_chemical_potential_per_eV_and_atom_of_the_conductor": 0.459, "the_bulk's_density_of_states": 0.136, "work_function_eV": 4.45, "excess_energy_eV_per_atom": 1.138, "excess_energy_per_nominal_surface_J_m2": 1.73}, "PBEsol": {"lengths_scaled_by": 0.9981, "ballistic_conductance_along": {"[100]": {"in_quanta_of_2e2_over_h": 4.9, "per_area_of_the_cross_section_per_fOhm_m2": 1.6, "the_bulk's_per_fOhm_m2": 0.209, "over_the_bulk's": 7.67, "quanta_with_the_chemical_potential_shifted_by_eV": {"-0.2": 4.88, "-0.1": 4.99, "+0.1": 4.57, "+0.2": 4.39}, "conductivity_over_the_bulk's_if_all_states_had_one_lifetime": 13.6}}, "density_of_states_at_the_chemical_potential_per_eV_and_atom_of_the_conductor": 0.471, "the_bulk's_density_of_states": 0.149, "work_function_eV": 4.51, "excess_energy_eV_per_atom": 1.222, "excess_energy_per_nominal_surface_J_m2": 1.86}, "RPBE": {"lengths_scaled_by": 1.0133, "ballistic_conductance_along": {"[100]": {"in_quanta_of_2e2_over_h": 4.96, "per_area_of_the_cross_section_per_fOhm_m2": 1.57, "the_bulk's_per_fOhm_m2": 0.232, "over_the_bulk's": 6.78, "quanta_with_the_chemical_potential_shifted_by_eV": {"-0.2": 4.54, "-0.1": 4.92, "+0.1": 4.56, "+0.2": 4.29}, "conductivity_over_the_bulk's_if_all_states_had_one_lifetime": 12.4}}, "density_of_states_at_the_chemical_potential_per_eV_and_atom_of_the_conductor": 0.493, "the_bulk's_density_of_states": 0.185, "work_function_eV": 4.33, "excess_energy_eV_per_atom": 0.902, "excess_energy_per_nominal_surface_J_m2": 1.33}, "PBEsol+SOC": {"lengths_scaled_by": 0.9981, "ballistic_conductance_along": {"[100]": {"in_quanta_of_2e2_over_h": 3.5, "per_area_of_the_cross_section_per_fOhm_m2": 1.14, "the_bulk's_per_fOhm_m2": 0.198, "over_the_bulk's": 5.79, "quanta_with_the_chemical_potential_shifted_by_eV": {"-0.2": 2.24, "-0.1": 3.57, "+0.1": 3.25, "+0.2": 3.89}, "conductivity_over_the_bulk's_if_all_states_had_one_lifetime": 8.06}}, "density_of_states_at_the_chemical_potential_per_eV_and_atom_of_the_conductor": 0.475, "the_bulk's_density_of_states": 0.167}}, "agreement_on_the_conductance_per_area": {"[100]": {"range_across_methods_as_percent_of_their_mean": 32, "it_is": "above the bulk's in every method"}}, "inside_the_wire": {"about": "In r²SCAN. The shares of the conductance along [100] weigh each state by its projections on the atoms' spheres, which favour d orbitals.", "a_bond_joins_atoms_of_the_ideal_cut_within_A": 3.12, "percent_of_the_bulk's_bonds_lost": 48, "mean_change_in_a_bond's_length_percent": 4.1, "widest_distance_across_between_nuclei_A": 3.7, "percent_of_atoms_that_lost_a_bond": 100, "percent_of_the_conductance_on_those": 100}, "structure_in_r²SCAN": {"repeat_A": [[4.8774, 0.0, 0.0]], "currents'_directions": {"[100]": [1.0, 0.0, 0.0]}, "atoms_A": [["Pt", 1.197, 5.295, 8.125], ["Al", 3.685, 3.358, 5.427], ["Al", 1.193, 2.891, 7.95], ["Al", 3.632, 4.54, 8.265], ["Pt", 1.242, 2.607, 5.549], ["Pt", 3.68, 5.665, 6.124], ["Al", 1.245, 5.01, 5.724], ["Pt", 3.635, 2.234, 7.568]]}, "notes_on_the_results": {"doubts": ["An atom moved by 1.1 Å from the ideal cut, so this has partly rebuilt itself, and may no longer have the named faces or the crystal's packing."]}, "run_times": ["r²SCAN relaxation of a bulk crystal, in VASP, 2 runs (8 atoms): 48 to 188 s each on 16 vCPUs (AMD EPYC).", "r²SCAN bands of a bulk crystal, in VASP (8 atoms): 1,477 s on 32 vCPUs (AMD EPYC).", "PBEsol relaxation of a bulk crystal, in VASP, 2 runs (8 atoms): 23 to 57 s each on 16 vCPUs (AMD EPYC, Intel Xeon).", "PBEsol bands of a bulk crystal, in VASP (8 atoms): 867 s on 32 vCPUs (Intel Xeon).", "RPBE relaxation of a bulk crystal, in VASP, 2 runs (8 atoms): 16 to 48 s each on 16 vCPUs (Intel Xeon).", "RPBE bands of a bulk crystal, in VASP (8 atoms): 452 s on 32 vCPUs (AMD EPYC).", "PBEsol bands with spin–orbit coupling of a bulk crystal, in VASP (8 atoms): 1,218 s on 32 vCPUs (Intel Xeon).", "PBEsol relaxation of a wire, in VASP, which ended unfinished, 2 runs (8 atoms): 214 to 355 s each on 16 vCPUs (Intel Xeon).", "PBEsol relaxation of a wire, in VASP, 2 runs (8 atoms): 23 to 49 s each on 16 vCPUs (AMD EPYC, Intel Xeon).", "r²SCAN relaxation of a wire, in VASP (8 atoms): 620 s on 16 vCPUs (AMD EPYC).", "r²SCAN single point of a wire, in VASP, 4 runs (8 atoms): 140 to 378 s each on 16 vCPUs (AMD EPYC, Intel Xeon).", "r²SCAN bands of a wire, in VASP (8 atoms): 478 s on 16 vCPUs (Intel Xeon).", "r²SCAN single point of a bulk crystal, in VASP (8 atoms): 320 s on 16 vCPUs (AMD EPYC).", "PBEsol bands of a wire, in VASP (8 atoms): 369 s on 16 vCPUs (AMD EPYC).", "PBEsol single point of a bulk crystal, in VASP (8 atoms): 139 s on 16 vCPUs (Intel Xeon).", "RPBE bands of a wire, in VASP (8 atoms): 141 s on 16 vCPUs (AMD EPYC).", "RPBE single point of a bulk crystal, in VASP (8 atoms): 107 s on 16 vCPUs (Intel Xeon).", "PBEsol bands with spin–orbit coupling of a wire, in VASP (8 atoms): 644 s on 16 vCPUs (AMD EPYC)."]}